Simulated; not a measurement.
{"step": "CH3CHCH3* → CH3CCH3* + H*", "face": "W(110)", "about": "Part of a network of reactions for the thermal atomic layer deposition of W on itself. The slab was cut from the crystal at rev-vdW-DF2's lattice (a = 3.172 Å), and is 6.7 Å thick, with its lowest 50% of atoms held. In rev-vdW-DF2's tests of this slab with Cl, CO and an adatom, a finer k-mesh than the energies' moved an energy of adsorption by up to 0.04 eV (2.1%), a wider cell (where the site was the same) by 0.010 eV (0.5%), and more held layers by 0.02 eV (0.8%), where the percentages are of those energies' mean size.", "method": "Plane-wave PAW DFT in our DFT code. rev-vdW-DF2 made the structures and vibrations, from starts that learned potentials proposed, and r²SCAN+rVV10, optB88-vdW and RPBE are single points on those structures. optB88-vdW is close kin to rev-vdW-DF2, so their agreement shows little, and RPBE has no dispersion, so it binds large fragments too weakly. A star marks what is adsorbed. Each fragment is alone in its cell on a clean face, where a film that grows is crowded and rough. Energies are electronic, with no zero-point energy unless they say so. The slab is W64, with its lowest 32 atoms held, in a cell of 1.14 nm² by 25 Å, with a dipole correction. Its k-mesh is 3×3 for structures and 3×3 for energies, which are extrapolated from a Gaussian smearing of 0.2 eV. Each energy had a search for lower electronic states. rev-vdW-DF2's also tested for a magnet, and the other methods have spin only where it found one. Wavenumbers are with the slab held still, so by the reduced mass the stretch of a bond to one of its atoms is too low, by up to about half where that atom is much the lighter. Reactants and products are each at their lowest found, and apart, from runs that aren't among those timed here. Atoms count as bonded within 1.22 times the sum of their covalent radii plus 0.1 Å, and hollows of different stacking aren't told apart.", "search": "The learned potential PET-MAD began 18 scans and 40 guesses with the bonds half made, and refined the lowest, which it also tried at 24 other places. Another learned potential climbed from 32 copies of the lowest tops. DFT tried 4 of the lowest paths, and a lower one may exist. Moves between sites and conformers are taken to be faster than the step. One calculator jumped between all these structures, which is the likely cause of any warning on its trajectory's energy.", "known_errors": ["Against 15 barriers of small molecules on Ru, Rh, Ir and NiAl, derived from measurements (three are those of functionals that match molecular beams, one of them RPBE), the mean absolute error was 0.41 eV (46% of the mean size) in rev-vdW-DF2, 0.50 (55%) in r²SCAN+rVV10, 0.35 (39%) in optB88-vdW and 0.16 (18%) in RPBE. On average rev-vdW-DF2 put the 7 from the gas 0.56 eV (77%) too low, the 5 splittings on the surface 0.29 eV (31%) too low and the 3 recombinations 0.28 eV (22%) too high. In rev-vdW-DF2, 29 differences between them of over 0.2 eV (0.87 on average) were 58% off, and 86% had the right sign. So rev-vdW-DF2 missed our pass mark (0.2 eV and 25%, with differences under 50% off and 85% right in sign). RPBE met it. Trends between faces are barely tested. No measured case had a halogen, a precursor or a large ligand, or was on Mo or a silicide.", "A random 162 steps were searched again on PET-MAD alone, about three times as hard and from another seed. In rev-vdW-DF2 its top was over 0.1 eV lower (about 14% of a typical barrier) in 24, and that much higher in 11. Only 10 of the lower ones were converged saddles that lead to the products, and those were at most 0.5 eV lower.", "As a test of the program alone, VASP made r²SCAN+rVV10 single points on the same structures for 1099 steps of smaller fragments without spin. Its barriers differed from our DFT code's by a mean 0.004 eV (0.6% of their mean size), and by at most 0.03."], "outcome": "The top is a saddle that was converged on DFT's forces, with a negative curvature along its mode. DFT relaxations from its two sides gave the structures before and after it. Those could stop at 0.05 eV/Å, so either may be a shelf and no true minimum.", "top_above_the_reactants_eV": {"rev-vdW-DF2": 0.39, "r²SCAN+rVV10": 0.31, "optB88-vdW": 0.54, "RPBE": 0.56, "range": "0.25 eV, 56% of their mean size (0.23 eV without RPBE)"}, "reaction_energy_eV": {"rev-vdW-DF2": -0.47, "r²SCAN+rVV10": -0.7, "optB88-vdW": -0.29, "RPBE": -0.28, "range": "0.42 eV, 97% of their mean size (0.41 eV without RPBE)", "signs": "agree"}, "rates": {"about": "By transition-state theory, at kT/h over the highest in free energy of the top and the two sides, with no tunnelling, diffusion or count of equivalent paths. Where two fragments meet, a constant is per site, and is to be multiplied by both coverages. The adsorbate's atoms vibrate harmonically on a rigid slab, with imaginary modes and those under 50 cm⁻¹ raised to that, which understates the entropy of what is loosely bound.", "°C": [200, 300, 400], "forward": {"rev-vdW-DF2_zero_point_change_to_the_top_eV": -0.16, "rev-vdW-DF2_prefactor_over_the_top_at_300_°C_per_s": "4.0e+12", "log10_rate_constant_per_s": {"rev-vdW-DF2": [10.0, 10.5, 10.9], "r²SCAN+rVV10": [11.0, 11.3, 11.6], "optB88-vdW": [8.5, 9.3, 9.8], "RPBE": [8.3, 9.1, 9.7], "range": [2.7, 2.2, 1.9], "range_without_RPBE": [2.5, 2.0, 1.8]}}, "backward": {"rev-vdW-DF2_zero_point_change_to_the_top_eV": 0.03, "rev-vdW-DF2_prefactor_over_the_top_at_300_°C_per_s": "2.3e+13", "log10_rate_constant_per_s": {"rev-vdW-DF2": [3.8, 5.5, 6.7], "r²SCAN+rVV10": [2.3, 4.3, 5.7], "optB88-vdW": [4.1, 5.8, 7.0], "RPBE": [4.1, 5.8, 6.9], "range": [1.8, 1.5, 1.3], "range_without_RPBE": [1.8, 1.5, 1.3]}}}, "in_rev-vdW-DF2": {"apart": {"CH3CHCH3*": "C to 2 W; H to 1 W", "CH3CCH3*": "C to 1 W (×2); H to 1 W (×2); C to 3 W", "H*": "H to 3 W"}, "along_the_path": {"before": {"eV_against_the_top_on_the_structures_mesh": -0.35, "parting_C5–H6_Å": 1.15, "bonded": "C to 1 W (×2); H to 1 W (×3); C to 3 W"}, "top": {"eV_against_the_top_on_the_structures_mesh": 0.0, "parting_C5–H6_Å": 1.62, "bonded": "C to 1 W (×2); H to 1 W (×3); C to 3 W"}, "after": {"eV_against_the_top_on_the_structures_mesh": -0.86, "parting_C5–H6_Å": 3.11, "bonded": "C to 1 W (×2); H to 1 W (×2); C to 3 W; H to 3 W"}}, "at_the_top": {"bonds_to_the_slab_Å": {"C1–W(s)": [2.51], "H3–W(s)": [2.02], "C5–W(s)": [2.23, 2.4, 2.41], "H6–W(s)": [1.79], "C7–W(s)": [2.51], "H9–W(s)": [2.02]}, "own_bonds_Å": {"C1–H3": 1.15, "C1–C5": 1.53, "C5–C7": 1.53, "C7–H9": 1.15}, "bader_charge_e": -0.72, "bader_charges_e": {"C1": -0.06, "C5": -0.53, "C7": -0.06}, "work_function_eV": {"clean": 5.02, "with_it": 4.25}, "d_band_centre_of_the_bonded_atoms_when_clean_eV": 0.0, "largest_move_of_a_slab_atom_Å": 0.08, "wavenumbers_cm-1": "911i 106 133 160 209 211 327 335 382 518 605 843 913 976 1005 1013 1115 1277 1298 1371 1393 1546 1566 1743 2386 2396 2928 2930 3005 3011", "structure_Å": "C1 0.00 0.00 2.51; H2 0.54 -0.79 3.06; H3 -0.80 -0.63 1.97; H4 -0.57 0.63 3.20; C5 0.99 0.82 1.67; H6 2.31 -0.11 1.84; C7 1.43 2.03 2.51; H8 2.35 1.79 3.06; H9 1.76 2.99 1.97; H10 0.65 2.36 3.20; W(s) -0.58 -0.03 0.06; W(s) 2.25 -0.06 0.05; W(s) 1.27 2.59 0.06"}}, "run_times": ["a search for a fragment's poses with the learned potential PET-MAD (74 atoms): 356 s on 16 vCPUs (AMD EPYC).", "a search for a step's saddles with the learned potential PET-MAD (74 atoms): 374 s on 16 vCPUs (AMD EPYC).", "rev-vdW-DF2 search for a saddle and its ends in our DFT code, with the learned potential PET-MAD choosing the steps, 2 runs (74 atoms): 1,250 to 1,541 s each on 16 vCPUs (AMD EPYC, Intel Xeon).", "rev-vdW-DF2 relaxation of a slab in our DFT code (64 atoms): 78 s on 16 vCPUs (Intel Xeon).", "rev-vdW-DF2 single point on a slab in our DFT code, with a search for lower electronic states, 3 runs (64 to 74 atoms): 122 to 322 s each on 16 vCPUs (AMD EPYC, Intel Xeon).", "r²SCAN+rVV10 single point on a slab in our DFT code, with a search for lower electronic states, 2 runs (64 to 74 atoms): 151 to 189 s each on 16 vCPUs (AMD EPYC, Intel Xeon).", "optB88-vdW single point on a slab in our DFT code, with a search for lower electronic states, 2 runs (64 to 74 atoms): 45 to 105 s each on 16 vCPUs (AMD EPYC, Intel Xeon).", "RPBE single point on a slab in our DFT code, with a search for lower electronic states, 2 runs (64 to 74 atoms): 29 to 57 s each on 16 vCPUs (AMD EPYC).", "searches for saddles and their ends with a learned potential, and not DFT (74 atoms): 16 s on one shared H100.", "rev-vdW-DF2 force constants of an adsorbate by finite differences in our DFT code, 2 runs (74 atoms): 951 to 1,104 s each on 16 vCPUs (AMD EPYC)."]}